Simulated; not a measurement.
{"material": "Cd₀.₁₂₅Mg₀.₈₇₅Se₀.₈₇₅Te₀.₁₂₅/GaSb on GaSb(110)", "family": "junctions between semiconductors of different families", "design": {"substrate": "GaSb", "face": "110", "first": "Cd0.125Mg0.875Se0.875Te0.125", "second": "GaSb"}, "junction": "Cd₀.₁₂₅Mg₀.₈₇₅Se₀.₈₇₅Te₀.₁₂₅/GaSb on GaSb(110)", "substrate": "GaSb", "face": "110", "method": "VASP. Each layer is strained to the substrate's lattice and relaxed in r²SCAN+rVV10. Its band edges are HSE06's, plus the shift that spin–orbit coupling gives the valence edge in r²SCAN. A superlattice of the two, relaxed in r²SCAN, lines them up. An alloy's conduction edge is the centre of its lowest unfolded valley. Its valence edge comes from the centre of its cell's three top levels, split again by the standard three-band formula, with its parents' calculated splitting under this strain and the cell's own strength of spin–orbit coupling.", "check_against_measurements": {"summary": "Against 14 measured junctions between families, the barrier for holes missed by 0.38 eV on average and by up to 0.75. Ten have germanium or its tin alloy as one side, six of them from one laboratory, and all ten steps came out too large in size. Only two join a III–V to a II–VI, and both came out about 0.2 eV too small. The other two, with silicon and copper chloride, came out 0.6 eV too small, and silicon-rich layers were left out of these rules after that was seen. Ten were measured on (001), where the offset depends on the interface's make-up, and all were calculated on (110). Barriers for electrons missed by 0.34 on average, their changes were no better than predicting none, and the gaps weren't scored.", "properties": {"barrier for holes": {"bar": "missed, with values 0.38 eV off on average against a bar of 0.34, though its error in a change is 0.17 where predicting no change has 0.49", "least_change_taken_as_resolved": "0.65 eV"}}, "failed": {"barrier for electrons": "an error in a change of 0.34 eV, against a bar of 0.17 and 0.33 for predicting no change"}}, "limits": "The atoms are at rest and the interfaces abrupt. Each layer is taken as coherent and uniform, whether or not it could be grown so. This method's gaps are mostly too small, by up to about 0.3 eV in cubic III–V compounds, 0.5 in cubic II–VI ones and 0.9 in ZnO, so it can close a narrow gap that is really open. Real interfaces between families mix and dope each other, which is left out. Against the centre of the top levels in cells of 256 atoms, in r²SCAN without spin–orbit coupling, an alloy's valence edge was mostly within 0.04 eV, but up to 0.12 too low in alloys of very unlike anions, whose highest, partly localised level lay up to 0.18 above it. The small cell also mixes the valleys, so the conduction edge can lie 0.3 eV above the cell's lowest level, and is then uncertain by about 0.1.", "definition": "A barrier is the step in energy that a carrier meets in passing from the first layer into the second, as the mean of the superlattice's two interfaces. For electrons it is the second layer's conduction edge less the first's, and for holes the first layer's valence edge less the second's.", "barriers_eV": {"HSE06": {"electrons": -0.04, "holes": -1.936}, "HSE06 with spin–orbit coupling": {"electrons": -0.04, "holes": -2.041}}, "alignment_as_calculated": "of type I, with both carriers in the second layer, though its smaller barrier is near enough to zero for the method's error to change the type", "first_layer": {"material": "Cd0.125Mg0.875Se0.875Te0.125", "cell": "one special quasirandom structure of 32 atoms", "unstrained_a_by_Vegards_law_A": 6.02, "mean_strain_in_plane_percent": 1.48, "strain_along_growth_axis_percent": -1.41, "mean_tensile_stress_in_plane_GPa": 1.2, "mean_bond_lengths_A": {"Cd–Se": 2.67, "Cd–Te": 2.791, "Mg–Se": 2.593, "Mg–Te": 2.753}, "band_gap_eV": {"HSE06": 2.791, "HSE06 with spin–orbit coupling": 2.674}, "HSE06_valleys_above_conduction_edge_eV": {"Γ": [0.0], "X": [1.01, 1.02, 1.01], "Δ": [1.19, 1.19, 1.18], "L": [1.53, 1.52, 1.67, 1.64]}, "splitting_of_top_two_valence_bands_from_its_parents_under_this_strain_eV": 0.11, "small_cells_own_highest_level_above_the_valence_edge_eV": 0.076, "structure_before_relaxing": {"cell_A": [[8.639, 0.0, 0.0], [0.0, 12.218, 0.0], [0.0, 0.0, 8.439]], "symbols": ["Cd", "Se", "Mg", "Se", "Mg", "Se", "Mg", "Se", "Mg", "Se", "Cd", "Se", "Mg", "Se", "Mg", "Te", "Mg", "Se", "Mg", "Se", "Mg", "Se", "Mg", "Se", "Mg", "Se", "Mg", "Se", "Mg", "Te", "Mg", "Se"], "positions_A": [[0.0, 0.0, 1.055], [0.0, 1.527, 3.165], [2.16, 3.054, 3.165], [2.16, 4.582, 1.055], [0.0, 0.0, 5.274], [0.0, 1.527, 7.384], [2.16, 3.054, 7.384], [2.16, 4.582, 5.274], [0.0, 6.109, 1.055], [0.0, 7.636, 3.165], [2.16, 9.164, 3.165], [2.16, 10.691, 1.055], [0.0, 6.109, 5.274], [0.0, 7.636, 7.384], [2.16, 9.164, 7.384], [2.16, 10.691, 5.274], [4.32, 0.0, 1.055], [4.32, 1.527, 3.165], [6.48, 3.054, 3.165], [6.48, 4.582, 1.055], [4.32, 0.0, 5.274], [4.32, 1.527, 7.384], [6.48, 3.054, 7.384], [6.48, 4.582, 5.274], [4.32, 6.109, 1.055], [4.32, 7.636, 3.165], [6.48, 9.164, 3.165], [6.48, 10.691, 1.055], [4.32, 6.109, 5.274], [4.32, 7.636, 7.384], [6.48, 9.164, 7.384], [6.48, 10.691, 5.274]]}, "structure_after_relaxing": {"cell_A": [[8.639, 0.0, 0.0], [0.0, 12.218, 0.0], [0.0, 0.0, 8.393]], "symbols": ["Cd", "Se", "Mg", "Se", "Mg", "Se", "Mg", "Se", "Mg", "Se", "Cd", "Se", "Mg", "Se", "Mg", "Te", "Mg", "Se", "Mg", "Se", "Mg", "Se", "Mg", "Se", "Mg", "Se", "Mg", "Se", "Mg", "Te", "Mg", "Se"], "positions_A": [[-0.013, 0.023, 1.059], [-0.032, 1.635, 3.173], [2.144, 3.034, 3.161], [2.142, 4.549, 1.06], [-0.126, 0.112, 5.229], [-0.011, 1.626, 7.312], [2.185, 3.03, 7.343], [2.14, 4.566, 5.243], [-0.008, 6.039, 1.037], [-0.05, 7.565, 3.125], [2.189, 9.032, 3.084], [2.195, 10.746, 1.032], [0.001, 6.079, 5.248], [-0.047, 7.605, 7.358], [2.02, 9.131, 7.45], [2.148, 10.78, 5.259], [4.326, 0.023, 1.049], [4.327, 1.59, 3.124], [6.463, 3.068, 3.146], [6.497, 4.564, 1.06], [4.448, 0.096, 5.232], [4.356, 1.578, 7.357], [6.481, 3.078, 7.357], [6.502, 4.571, 5.243], [4.324, 5.962, 1.132], [4.416, 7.56, 3.138], [6.506, 9.134, 3.145], [6.44, 10.705, 1.075], [4.32, 5.97, 5.158], [4.325, 7.628, 7.349], [6.569, 9.246, 7.342], [6.497, 10.726, 5.214]]}}, "second_layer": {"material": "GaSb", "cell": "four atoms", "unstrained_a_by_Vegards_law_A": 6.109, "mean_strain_in_plane_percent": 0.0, "strain_along_growth_axis_percent": 0.0, "mean_tensile_stress_in_plane_GPa": -0.1, "mean_bond_lengths_A": {"Ga–Sb": 2.645}, "band_gap_eV": {"HSE06": 0.815, "HSE06 with spin–orbit coupling": 0.593}, "HSE06_valleys_above_conduction_edge_eV": {"Γ": [-0.0], "L": [0.19, 0.19, 0.19, 0.19], "Δ": [0.55, 0.55, 0.55], "X": [0.6, 0.6, 0.6]}, "r2SCAN_splitting_of_top_two_valence_bands_eV": 0.0, "structure_before_relaxing": {"cell_A": [[4.32, 0.0, 0.0], [0.0, 6.109, 0.0], [0.0, 0.0, 4.32]], "symbols": ["Ga", "Sb", "Ga", "Sb"], "positions_A": [[0.0, 0.0, 1.08], [0.0, 1.527, 3.24], [2.16, 3.054, 3.24], [2.16, 4.582, 1.08]]}, "structure_after_relaxing": {"cell_A": [[4.32, 0.0, 0.0], [0.0, 6.109, 0.0], [0.0, 0.0, 4.32]], "symbols": ["Ga", "Sb", "Ga", "Sb"], "positions_A": [[0.0, 0.0, 1.08], [0.0, 1.527, 3.24], [2.16, 3.054, 3.24], [2.16, 4.582, 1.08]]}}, "superlattice_before_relaxing": {"cell_A": [[8.639, 0.0, 0.0], [0.0, 12.218, 0.0], [0.0, 0.0, 34.065]], "symbols": ["Cd", "Se", "Mg", "Se", "Mg", "Se", "Mg", "Se", "Mg", "Se", "Cd", "Se", "Mg", "Se", "Mg", "Te", "Mg", "Se", "Mg", "Se", "Mg", "Se", "Mg", "Se", "Mg", "Se", "Mg", "Se", "Mg", "Te", "Mg", "Se", "Cd", "Se", "Mg", "Se", "Mg", "Se", "Mg", "Se", "Mg", "Se", "Cd", "Se", "Mg", "Se", "Mg", "Te", "Mg", "Se", "Mg", "Se", "Mg", "Se", "Mg", "Se", "Mg", "Se", "Mg", "Se", "Mg", "Te", "Mg", "Se", "Ga", "Sb", "Ga", "Sb", "Ga", "Sb", "Ga", "Sb", "Ga", "Sb", "Ga", "Sb", "Ga", "Sb", "Ga", "Sb", "Ga", "Sb", "Ga", "Sb", "Ga", "Sb", "Ga", "Sb", "Ga", "Sb", "Ga", "Sb", "Ga", "Sb", "Ga", "Sb", "Ga", "Sb", "Ga", "Sb", "Ga", "Sb", "Ga", "Sb", "Ga", "Sb", "Ga", "Sb", "Ga", "Sb", "Ga", "Sb", "Ga", "Sb", "Ga", "Sb", "Ga", "Sb", "Ga", "Sb", "Ga", "Sb", "Ga", "Sb", "Ga", "Sb", "Ga", "Sb"], "positions_A": [[8.627, 0.023, 1.059], [8.607, 1.635, 3.173], [2.144, 3.034, 3.161], [2.142, 4.549, 1.06], [8.514, 0.112, 5.229], [8.628, 1.626, 7.312], [2.185, 3.03, 7.343], [2.14, 4.566, 5.243], [8.631, 6.039, 1.037], [8.589, 7.565, 3.125], [2.189, 9.032, 3.084], [2.195, 10.746, 1.032], [0.001, 6.079, 5.248], [8.592, 7.605, 7.358], [2.02, 9.131, 7.45], [2.148, 10.78, 5.259], [4.326, 0.023, 1.049], [4.327, 1.59, 3.124], [6.463, 3.068, 3.146], [6.497, 4.564, 1.06], [4.448, 0.096, 5.232], [4.356, 1.578, 7.357], [6.481, 3.078, 7.357], [6.502, 4.571, 5.243], [4.324, 5.962, 1.132], [4.416, 7.56, 3.138], [6.506, 9.134, 3.145], [6.44, 10.705, 1.075], [4.32, 5.97, 5.158], [4.325, 7.628, 7.349], [6.569, 9.246, 7.342], [6.497, 10.726, 5.214], [8.627, 0.023, 9.452], [8.607, 1.635, 11.566], [2.144, 3.034, 11.554], [2.142, 4.549, 9.453], [8.514, 0.112, 13.622], [8.628, 1.626, 15.706], [2.185, 3.03, 15.736], [2.14, 4.566, 13.636], [8.631, 6.039, 9.43], [8.589, 7.565, 11.518], [2.189, 9.032, 11.477], [2.195, 10.746, 9.425], [0.001, 6.079, 13.641], [8.592, 7.605, 15.751], [2.02, 9.131, 15.843], [2.148, 10.78, 13.653], [4.326, 0.023, 9.442], [4.327, 1.59, 11.517], [6.463, 3.068, 11.54], [6.497, 4.564, 9.453], [4.448, 0.096, 13.625], [4.356, 1.578, 15.75], [6.481, 3.078, 15.75], [6.502, 4.571, 13.636], [4.324, 5.962, 9.525], [4.416, 7.56, 11.531], [6.506, 9.134, 11.538], [6.44, 10.705, 9.468], [4.32, 5.97, 13.551], [4.325, 7.628, 15.742], [6.569, 9.246, 15.735], [6.497, 10.726, 13.607], [0.0, -0.0, 17.866], [0.0, 1.527, 20.026], [2.16, 3.054, 20.026], [2.16, 4.582, 17.866], [0.0, -0.0, 22.186], [0.0, 1.527, 24.346], [2.16, 3.054, 24.346], [2.16, 4.582, 22.186], [0.0, -0.0, 26.506], [0.0, 1.527, 28.666], [2.16, 3.054, 28.666], [2.16, 4.582, 26.506], [0.0, -0.0, 30.825], [0.0, 1.527, 32.985], [2.16, 3.054, 32.985], [2.16, 4.582, 30.825], [0.0, 6.109, 17.866], [0.0, 7.636, 20.026], [2.16, 9.164, 20.026], [2.16, 10.691, 17.866], [0.0, 6.109, 22.186], [0.0, 7.636, 24.346], [2.16, 9.164, 24.346], [2.16, 10.691, 22.186], [0.0, 6.109, 26.506], [0.0, 7.636, 28.666], [2.16, 9.164, 28.666], [2.16, 10.691, 26.506], [0.0, 6.109, 30.825], [0.0, 7.636, 32.985], [2.16, 9.164, 32.985], [2.16, 10.691, 30.825], [4.32, -0.0, 17.866], [4.32, 1.527, 20.026], [6.48, 3.054, 20.026], [6.48, 4.582, 17.866], [4.32, -0.0, 22.186], [4.32, 1.527, 24.346], [6.48, 3.054, 24.346], [6.48, 4.582, 22.186], [4.32, -0.0, 26.506], [4.32, 1.527, 28.666], [6.48, 3.054, 28.666], [6.48, 4.582, 26.506], [4.32, -0.0, 30.825], [4.32, 1.527, 32.985], [6.48, 3.054, 32.985], [6.48, 4.582, 30.825], [4.32, 6.109, 17.866], [4.32, 7.636, 20.026], [6.48, 9.164, 20.026], [6.48, 10.691, 17.866], [4.32, 6.109, 22.186], [4.32, 7.636, 24.346], [6.48, 9.164, 24.346], [6.48, 10.691, 22.186], [4.32, 6.109, 26.506], [4.32, 7.636, 28.666], [6.48, 9.164, 28.666], [6.48, 10.691, 26.506], [4.32, 6.109, 30.825], [4.32, 7.636, 32.985], [6.48, 9.164, 32.985], [6.48, 10.691, 30.825]]}, "superlattice_after_relaxing": {"cell_A": [[8.639, 0.0, 0.0], [0.0, 12.218, 0.0], [0.0, 0.0, 34.065]], "symbols": ["Cd", "Se", "Mg", "Se", "Mg", "Se", "Mg", "Se", "Mg", "Se", "Cd", "Se", "Mg", "Se", "Mg", "Te", "Mg", "Se", "Mg", "Se", "Mg", "Se", "Mg", "Se", "Mg", "Se", "Mg", "Se", "Mg", "Te", "Mg", "Se", "Cd", "Se", "Mg", "Se", "Mg", "Se", "Mg", "Se", "Mg", "Se", "Cd", "Se", "Mg", "Se", "Mg", "Te", "Mg", "Se", "Mg", "Se", "Mg", "Se", "Mg", "Se", "Mg", "Se", "Mg", "Se", "Mg", "Te", "Mg", "Se", "Ga", "Sb", "Ga", "Sb", "Ga", "Sb", "Ga", "Sb", "Ga", "Sb", "Ga", "Sb", "Ga", "Sb", "Ga", "Sb", "Ga", "Sb", "Ga", "Sb", "Ga", "Sb", "Ga", "Sb", "Ga", "Sb", "Ga", "Sb", "Ga", "Sb", "Ga", "Sb", "Ga", "Sb", "Ga", "Sb", "Ga", "Sb", "Ga", "Sb", "Ga", "Sb", "Ga", "Sb", "Ga", "Sb", "Ga", "Sb", "Ga", "Sb", "Ga", "Sb", "Ga", "Sb", "Ga", "Sb", "Ga", "Sb", "Ga", "Sb", "Ga", "Sb", "Ga", "Sb"], "positions_A": [[8.62, -0.107, 1.02], [8.617, 1.471, 3.196], [2.159, 2.844, 3.143], [2.161, 4.446, 1.078], [8.515, -0.043, 5.241], [8.623, 1.462, 7.323], [2.17, 2.876, 7.317], [2.142, 4.391, 5.215], [8.634, 5.907, 1.114], [8.563, 7.39, 3.212], [2.163, 8.836, 3.044], [2.194, 10.561, 0.995], [-0.005, 5.881, 5.29], [8.608, 7.433, 7.372], [2.04, 8.957, 7.406], [2.145, 10.612, 5.214], [4.332, -0.183, 1.157], [4.342, 1.423, 3.188], [6.479, 2.886, 3.107], [6.478, 4.451, 1.034], [4.446, -0.07, 5.281], [4.34, 1.42, 7.379], [6.471, 2.9, 7.328], [6.498, 4.385, 5.213], [4.324, 5.906, 1.068], [4.404, 7.388, 3.152], [6.486, 8.943, 3.159], [6.441, 10.516, 1.093], [4.324, 5.788, 5.151], [4.34, 7.447, 7.342], [6.588, 9.064, 7.307], [6.497, 10.568, 5.203], [8.631, -0.154, 9.456], [8.624, 1.456, 11.578], [2.162, 2.848, 11.488], [2.139, 4.389, 9.422], [8.518, -0.061, 13.64], [8.622, 1.446, 15.757], [2.161, 2.883, 15.651], [2.143, 4.39, 13.549], [8.628, 5.877, 9.44], [8.571, 7.391, 11.527], [2.174, 8.858, 11.433], [2.202, 10.568, 9.382], [-0.005, 5.864, 13.62], [8.599, 7.435, 15.712], [2.016, 8.965, 15.795], [2.148, 10.61, 13.606], [4.336, -0.163, 9.433], [4.338, 1.404, 11.506], [6.48, 2.872, 11.478], [6.502, 4.39, 9.419], [4.447, -0.085, 13.619], [4.34, 1.439, 15.724], [6.48, 2.916, 15.69], [6.5, 4.376, 13.564], [4.331, 5.784, 9.523], [4.404, 7.379, 11.535], [6.486, 8.952, 11.476], [6.442, 10.524, 9.423], [4.328, 5.776, 13.545], [4.346, 7.498, 15.719], [6.61, 9.1, 15.614], [6.498, 10.571, 13.504], [-0.005, 0.133, 17.944], [-0.0, 1.727, 20.046], [2.152, 3.258, 20.049], [2.152, 4.662, 17.829], [-0.001, 0.171, 22.187], [-0.002, 1.715, 24.34], [2.159, 3.243, 24.371], [2.163, 4.775, 22.211], [-0.001, 0.19, 26.499], [-0.002, 1.714, 28.656], [2.157, 3.24, 28.71], [2.158, 4.765, 26.539], [-0.002, 0.191, 30.808], [-0.002, 1.679, 32.973], [2.185, 3.156, 32.961], [2.161, 4.785, 30.869], [-0.006, 6.178, 17.936], [0.005, 7.845, 19.997], [2.161, 9.391, 20.053], [2.144, 10.833, 17.854], [0.0, 6.303, 22.164], [-0.001, 7.821, 24.342], [2.159, 9.346, 24.386], [2.162, 10.872, 22.231], [-0.001, 6.295, 26.506], [-0.001, 7.821, 28.669], [2.158, 9.351, 28.695], [2.158, 10.882, 26.536], [-0.001, 6.325, 30.849], [0.006, 7.748, 33.062], [2.165, 9.257, 32.926], [2.163, 10.89, 30.85], [4.326, 0.101, 17.896], [4.316, 1.722, 20.003], [6.482, 3.247, 20.074], [6.485, 4.662, 17.87], [4.319, 0.184, 22.166], [4.321, 1.715, 24.336], [6.48, 3.245, 24.376], [6.476, 4.777, 22.221], [4.32, 0.19, 26.502], [4.32, 1.716, 28.666], [6.48, 3.242, 28.704], [6.48, 4.766, 26.539], [4.32, 0.212, 30.834], [4.319, 1.616, 33.062], [6.452, 3.15, 32.936], [6.477, 4.787, 30.857], [4.323, 6.137, 18.026], [4.316, 7.843, 20.038], [6.48, 9.377, 20.019], [6.498, 10.824, 17.811], [4.319, 6.311, 22.196], [4.319, 7.823, 24.362], [6.479, 9.349, 24.375], [6.476, 10.868, 22.205], [4.32, 6.29, 26.512], [4.319, 7.826, 28.66], [6.48, 9.353, 28.711], [6.48, 10.879, 26.538], [4.319, 6.322, 30.823], [4.312, 7.737, 33.031], [6.473, 9.242, 32.971], [6.474, 10.884, 30.883]]}, "run_times": ["r²SCAN+rVV10 relaxation of a strained layer in VASP, 2 runs (4 to 32 atoms): 118 to 3,180 s each on 16 vCPUs (AMD EPYC).", "r²SCAN and HSE06 levels of a strained layer in VASP, 2 runs (4 to 32 atoms): 167 to 1,324 s each on 16 vCPUs (AMD EPYC, Intel Xeon).", "r²SCAN levels of a strained layer, without and with spin–orbit coupling, in VASP, 2 runs (4 to 32 atoms): 142 to 614 s each on 16 vCPUs (AMD EPYC).", "r²SCAN relaxation of the superlattice in VASP (128 atoms): 2,899 s on 60 vCPUs (AMD EPYC)."]}